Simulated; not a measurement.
{"series": "cyclo[C(CHC)CCCHCH]*, on the clean faces of conductors", "what_changes": "the face", "about": "These values are gathered from the members' own records, and the series may have further members that aren't given here. A pair of members is compared in the methods that have both. The methods disagree on it if two put it in opposite orders, each by more than any stated margin, and it's otherwise too close to tell if one is within that margin. Signs are counted likewise. A percentage is null where the mean size is within the margin. Agreement between methods doesn't show that they're right.", "quantities": [{"quantity": "the energy of 7 CH4(g) → cyclo[C(CHC)CCCHCH]* + 12.5 H2(g), in eV", "methods_and_checks": ["Plane-wave PAW DFT. rev-vdW-DF2 made the structures and vibrations, from starts that learned potentials proposed, and r²SCAN+rVV10, optB88-vdW and RPBE are single points on those structures. optB88-vdW is close kin to rev-vdW-DF2, so their agreement shows little, and RPBE has no dispersion, so it binds large fragments too weakly. A star marks what is adsorbed. Each fragment is alone in its cell on a clean face, where a film that grows is crowded and rough. Energies are electronic, with no zero-point energy unless they say so. Against 9 binding energies of H, O and small molecules on Ru, Rh and Ir, derived from measurements, the mean absolute error was 0.33 eV (29% of the mean size) in rev-vdW-DF2, 0.49 (43%) in r²SCAN+rVV10, 0.33 (29%) in optB88-vdW and 0.29 (25%) in RPBE. In rev-vdW-DF2, all of them were too strong. RPBE's error is mostly that of NH₃ and two alkanes, which it binds too weakly or not at all. In rev-vdW-DF2, 7 differences between them of over 0.2 eV (0.61 on average) were 25% off, and 100% had the right sign. So rev-vdW-DF2 missed our pass mark (0.2 eV and 25%, with differences under 50% off and 85% right in sign). Trends between faces are barely tested. No measured case had a halogen, a precursor or a large ligand, or was on Mo or a compound."], "members": [{"member": "Ir(111)", "rev-vdW-DF2": 8.11, "r²SCAN+rVV10": 9.03, "optB88-vdW": 8.22, "RPBE": 10.19}, {"member": "Rh(211)", "rev-vdW-DF2": 7.23, "r²SCAN+rVV10": 7.99, "optB88-vdW": 7.5, "RPBE": 9.9}, {"member": "Ru(0001)", "rev-vdW-DF2": 7.39, "r²SCAN+rVV10": 8.22, "optB88-vdW": 7.65, "RPBE": 9.87}, {"member": "Ru(10-15)", "rev-vdW-DF2": 6.56, "r²SCAN+rVV10": 7.46, "optB88-vdW": 6.85, "RPBE": 9.2}, {"member": "RuAl(100)", "rev-vdW-DF2": 9.32, "r²SCAN+rVV10": 10.6, "optB88-vdW": 9.24, "RPBE": 11.28}], "agreement": {"margin": 0.05, "all methods but RPBE": {"on_each_member's_sign": {"agree": 5, "disagree": 0}, "on_each_pair's_order": {"agree": 10, "disagree": 0}}, "all methods": {"on_each_member's_sign": {"agree": 5, "disagree": 0}, "on_each_pair's_order": {"agree": 9, "disagree": 0, "too_close_to_tell": 1}}, "r²SCAN+rVV10 against rev-vdW-DF2": {"on_each_member's_sign": {"agree": 5, "disagree": 0}, "on_each_pair's_order": {"agree": 10, "disagree": 0}, "mean_difference": 0.938, "mean_absolute_difference_as_percent_of_the_mean_size": 12.1, "mean_absolute_difference_in_changes_between_members_as_percent_of_their_mean_size": 17.7}, "optB88-vdW against rev-vdW-DF2": {"on_each_member's_sign": {"agree": 5, "disagree": 0}, "on_each_pair's_order": {"agree": 10, "disagree": 0}, "mean_difference": 0.17, "mean_absolute_difference_as_percent_of_the_mean_size": 2.6, "mean_absolute_difference_in_changes_between_members_as_percent_of_their_mean_size": 14.1}, "RPBE against rev-vdW-DF2": {"on_each_member's_sign": {"agree": 5, "disagree": 0}, "on_each_pair's_order": {"agree": 9, "disagree": 0, "too_close_to_tell": 1}, "mean_difference": 2.37, "mean_absolute_difference_as_percent_of_the_mean_size": 30.6, "mean_absolute_difference_in_changes_between_members_as_percent_of_their_mean_size": 30.9}}}]}